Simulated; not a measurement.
{"formula": "Ba2Mg3Ag", "space_group": "R-3m", "property": "Bader charges", "method": {"name": "r²SCAN, with Bader's analysis of the density", "program": "our DFT code", "known_error": "In our tests on over 100 crystals, our DFT code's and VASP's mean charges of an element differed by 0.01 e in the median, and by about 0.3 e at most, in perchlorates, where our DFT code's match a calculation with all the electrons."}, "notes": ["A Bader charge is not an oxidation state: in a salt it's usually smaller, and in an alloy it also counts how the atoms share the space.", "Our own script averages the atoms' charges, and gives any maximum of the density on a bond between two like atoms of a non-metal or metalloid to those atoms.", "Electrons between the atoms, as in an electride, count as an atom's unless the density has a maximum there."], "values": {"mean_charges_e": {"Ba": 0.96, "Mg": -0.13, "Ag": -1.55}, "mean_basin_volumes_Å3": {"Ba": 32.4, "Mg": 28.0, "Ag": 41.6}}, "structure": {"cell": {"a": 6.361, "c": 16.291}, "sites": [["Ba", "6c", 0, 0, 0.3729], ["Mg", "9d", 0.5, 0, 0.5], ["Ag", "3a", 0, 0, 0]], "relaxed_in": "r²SCAN", "starting_structure": "a calculated one from the Alexandria database"}, "ground_state": {"method": "r²SCAN", "program": "our DFT code", "energy_above_hull_meV_per_atom": 64, "magnetic_order": "none"}, "run_times": {"this_property": ["Our DFT code, r²SCAN single point with Bader charges (6 atoms, 8×8×8 k-mesh): 14 s on 4 vCPUs (AMD EPYC)."]}}